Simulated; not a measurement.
{"formula": "Rb3Sr3IrO8", "space_group": "R-3m", "property": "relaxed structure and formation energy", "method": {"name": "r²SCAN", "program": "dft", "known_error": "On oxides and halides in our tests, it missed measured formation enthalpies by 0.07 eV per atom and volumes by 1% on average. Its competing phases and elements may have used any of our builds. Put on one zero, their energies agreed within 0.13 meV per atom in nine of ten, but about one magnetic run in fifty ended in another state."}, "notes": ["A learned potential took the relaxation's first steps, and DFT finished it. No distortion of lower symmetry was looked for, except any that an order of spins or orbitals brings, so the crystal may be unstable against one.", "The values with spin–orbit coupling rest on a further run, with no atom moved and the spins started along c. All the others leave it out.", "The hull is built from a list of measured and predicted phases of these elements, in the same method. Most of those were relaxed by a learned potential and then loosely by DFT, which in a few left the potential's cell as it was.", "In our tests the cohesive energies of 22 transition metals missed by 0.4 eV per atom on average, and a compound carries its elements' errors in proportion.", "The states at the Fermi level are averaged over about 0.1 eV.", "A label such as O1 counts that element's sites, in the structure's order.", "The formation energy is relative to bcc Rb, fcc Sr (ferromagnetic in r²SCAN, unlike the real metal; the moments lower that metal by about 8 meV per Sr atom), fcc Ir and O₂ molecules.", "Our list of phases has no other structure of this formula, so none was compared.", "Without a U, r²SCAN can turn an insulating oxide or halide with moments into a metal.", "The magnetic orders were compared without spin–orbit coupling, which is strong on Ir, and can change which is lowest.", "r²SCAN can give a metal moments that are too large, or that the real one lacks, and can choose the wrong order."], "caution": "Some of these results are doubtful; see the notes after them.", "values": {"formation_energy_eV_per_atom": -1.895, "energy_above_hull_meV_per_atom": 75, "cohesive_energy_eV_per_atom": 4.39, "band_gap_eV": 0.0, "states_at_fermi_level_per_eV_per_atom": 0.52, "unenhanced_sommerfeld_coefficient_mJ_per_K2_per_mol_of_atoms": 1.23, "density_g_per_cm3": 4.81, "volume_Å3_per_atom": 19.31, "magnetic_order": "ferromagnetic", "kind_of_order_is_decided_in_this_method": true, "net_moment_μB_per_formula_unit": 2.0, "formation_energy_with_spin_orbit_eV_per_atom": -1.903, "band_gap_with_spin_orbit_eV": 0.0, "states_at_fermi_level_with_spin_orbit_per_eV_per_atom": 0.41, "dimensions_of_bonding": 3, "is_polar": false, "nearest_neighbours_Å": {"Ir–O": 1.94, "Sr–O": 2.41, "Rb–O": 2.87}, "neighbours": {"Rb": "6 O (4 at 2.87 and 2 at 2.89 Å)", "Sr": "6 O (2 at 2.41 and 4 at 2.58 Å)", "Ir": "6 O at 1.94 Å [IrO₆ octahedron]", "O1": "3 Sr at 2.41 Å and 3 Rb at 2.89 Å", "O2": "1 Ir at 1.94 Å, 2 Sr at 2.58 Å and 2 Rb at 2.87 Å"}, "shortest_distances_of_other_pairs_Å": {"Rb–Rb": 3.58, "Sr–Sr": 3.58, "Sr–Ir": 3.58, "Rb–Sr": 3.86, "Rb–Ir": 3.86}, "lowest_mixture_of_other_formulas": [{"formula": "Rb3IrO5", "space_group": "P3_121", "share_of_atoms": 0.6, "formation_energy_eV_per_atom": -1.299, "structure_is_by_analogy": true}, {"formula": "SrO", "space_group": "Fm-3m", "share_of_atoms": 0.4, "formation_energy_eV_per_atom": -2.976, "structure_is_from": "the Materials Project"}], "energy_above_that_mixture_meV_per_atom": 75}, "structure": {"cell": {"a": 7.169, "c": 19.523}, "sites": [["Rb", "9d", 0.5, 0, 0.5], ["Sr", "9e", 0.5, 0, 0], ["Ir", "3a", 0, 0, 0], ["O", "6c", 0, 0, 0.2697], ["O", "18h", 0.1292, 0.8708, 0.0554]], "relaxed_in": "r²SCAN", "before_relaxation": {"source": "a calculated one from the Alexandria database", "space_group": "R-3m", "cell": {"a": 7.252, "c": 19.718}, "sites": [["Rb", "9d", 0.5, 0, 0.5], ["Sr", "9e", 0.5, 0, 0], ["Ir", "3a", 0, 0, 0], ["O", "6c", 0, 0, 0.2702], ["O", "18h", 0.1298, 0.8702, 0.0556]]}}, "notes_on_the_results": {"notes": ["Through its 6 O, Sr shares edges with 4 Sr and 2 Ir. Through its 6 O, Ir shares edges with 6 Sr. That count leaves out Rb.", "The Ir ions lie on a symmetry axis and, by a rough count from the net moment, may have their d level partly filled. Uniform strains that split it led to no clearly lower state, but no run started from a Jahn–Teller distortion that alternates from ion to ion. So r²SCAN could have missed a gap that needs such a distortion, or an order of the orbitals or charges.", "Its Fermi level lies about 0.2 eV below a gap of about 0.5 eV, with 1 hole between them for every 15 atoms."]}, "run_times": {"relaxation_and_ground_state": ["The learned potential PET-MAD, first guess at the structure, which DFT may not use (15 atoms): 19 s on 4 vCPUs (Intel Xeon).", "r²SCAN single point, 6 runs (15 atoms): from 19 s (4×4×4 k-mesh, light settings) to 37 s (50 k-points, spin-polarised, light settings) on 4 vCPUs (Intel Xeon), summing to 2.6 min.", "r²SCAN single point, 8 runs (spin-polarised): from 14 s (30 atoms, 32 k-points, light settings) to 3.4 min (60 atoms, 128 k-points) on 16 vCPUs (Intel Xeon), summing to 6.4 min.", "r²SCAN relaxation, 2 runs (spin-polarised, 4 steps): 21 s (15 atoms, 162 k-points) and 3.3 min (60 atoms, 36 k-points) on 16 vCPUs (Intel Xeon).", "r²SCAN single point with band energies, 2 runs (15 atoms, 8×8×8 k-mesh, spin-polarised): 26 s (bands at 3 k-points) and 52 s (bands at 101 k-points) on 16 vCPUs (Intel Xeon).", "r²SCAN single point with density of states (15 atoms, 4×4×4 k-mesh, 8×8×8 k-mesh for the density of states, spin-polarised): 24 s on 16 vCPUs (Intel Xeon).", "r²SCAN+SOC single point with density of states (15 atoms, 4×4×4 k-mesh, 8×8×8 k-mesh for the density of states): 25 s on 16 vCPUs (AMD EPYC).", "Together these used 3.4 vCPU-hours."]}}